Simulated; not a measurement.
{"material": "amorphous Si₅₆Al₄₄ oxynitride with 9% N", "family": "silicate glasses and oxynitrides", "design": {"base": "Al", "second": "Si", "second_percent": 56, "third": null, "third_percent": 0, "fourth": null, "fourth_percent": 0, "nitrogen": 9}, "nominal_atomic_percent": {"Al": 16.28, "N": 5.67, "O": 57.34, "Si": 20.72}, "method": "One cell of this glass, which learned potentials quenched from the melt and DFT then relaxed. One cell's values scatter about the glass's. Springs kept the hot anions from pairing. So fast a quench leaves more disorder than a real glass has, and the composition may really crystallise or unmix. VASP then calculated the cells in r²SCAN+rVV10 at one k-point, without spin. A cell counts as relaxed if no force is over 0.15 eV/Å. A learned potential proposes how the ions follow a strain or a field, and directions in which it slides are pinned. That can leave one cell's modulus a fifth too high. The moduli are Voigt's averages, an upper bound. Neighbours are counted within 1.32 times the cation's usual distance to its three nearest anions, and their means are over the cations. The mean bond length averages each kind of bond's median. The formation energy is from the elements' crystals and molecules, whose runs had their own cutoff and k-meshes, with no correction. The electrons' responses are plain r²SCAN's. The spectrum is of independent electrons on a finer mesh, with the empty bands raised by HSE06's shift. Tauc's line is fitted where α is 30,000 to 200,000 per cm, and no gap is given where it ends well below the cells' lowest transitions. The index is at 633 nm, from ε∞ in a finite field, with that spectrum's dispersion.", "check_against_measurements": {"summary": "Against measurements on dense films and bulk glasses of oxides and oxynitrides, this method's mean error, and its root-mean-square error in a change, were: density 1% low and 5% (45 cases); Young's modulus 18% low and 21% (29 cases); index 1% high and 3% (34 cases); dielectric constant κ 3% low and 37% (76 cases); Tauc gap 13% low and 23% (31 cases, and 1 with no value). Over amorphous materials of all sorts, they were 1% high and 2% for 50 bond lengths, and 1% high and 13% for 53 coordination numbers. No formation energy or thermal conductivity was compared.", "properties": {"density": {"bar": "met", "least_change_taken_as_resolved": "12%"}, "Young's modulus": {"bar": "missed, with an error in a change of 21% (23% among films), against a bar of 11% and 64% for predicting no change", "least_change_taken_as_resolved": "26%"}, "refractive index": {"bar": "missed, with an error in a change of 4.1% among films, against a bar of 3.5% and 19% for predicting no change", "least_change_taken_as_resolved": "7%"}, "dielectric constant κ": {"bar": "missed, with an error in a change of 37% (45% among films), against a bar of 15% and 90% for predicting no change", "least_change_taken_as_resolved": "57%"}, "Tauc gap": {"bar": "missed, with an error in a change of 23%, against a bar of 9% and 39% for predicting no change", "least_change_taken_as_resolved": "26%"}, "mean bond length": {"bar": "missed, with an error in a change of 2.7% among films, against a bar of 2% and 22% for predicting no change", "least_change_taken_as_resolved": "4%"}, "mean coordination number": {"bar": "missed, with an error in a change of 13% (15% among films), against a bar of 10% and 69% for predicting no change", "least_change_taken_as_resolved": "17%"}}}, "atoms_in_the_cell": {"Al": 16, "N": 6, "O": 57, "Si": 21}, "density_g_per_cm3": 2.648, "youngs_modulus_gpa": 97.033, "mean_coordination": 4.189, "mean_bond_length_angstrom": 1.714, "formation_energy_ev_per_atom": -2.832, "static_dielectric_constant": 6.023, "refractive_index": 1.598, "tauc_gap_ev": 6.196, "bulk_modulus_gpa": 59.437, "shear_modulus_gpa": 39.512, "electronic_dielectric_constant": 2.518, "hse06_gap_between_levels_at_gamma_ev": 5.257, "failures": [], "structure_from_the_learned_potential": {"cubic_cell_side_angstrom": 10.828, "positions_angstrom": {"Al": [[9.49, 3.753, 8.962], [10.514, 9.351, 3.884], [3.519, 7.941, 0.864], [10.204, 5.592, 7.188], [9.808, 0.565, 1.46], [10.38, 6.115, 3.963], [6.309, 9.361, 6.012], [4.835, 4.221, 8.196], [2.0, 5.18, 6.179], [5.514, 6.127, 5.852], [9.915, 2.873, 3.219], [8.702, 8.182, 5.622], [8.124, 7.635, 8.146], [3.085, 9.358, 3.675], [4.296, 4.203, 10.802], [9.898, 6.597, 10.353]], "N": [[2.574, 4.214, 10.156], [2.931, 3.659, 7.511], [1.331, 9.904, 3.286], [5.273, 7.777, 0.367], [6.867, 7.257, 2.585], [5.676, 5.248, 4.16]], "O": [[9.364, 7.132, 1.111], [1.939, 10.721, 9.373], [5.137, 7.995, 6.06], [4.938, 5.492, 9.732], [2.43, 4.547, 4.56], [8.995, 2.893, 4.647], [5.73, 0.059, 6.46], [6.909, 3.537, 2.536], [9.42, 5.555, 8.965], [7.666, 8.878, 6.977], [5.807, 5.122, 7.157], [3.329, 6.382, 6.488], [2.608, 1.566, 2.726], [3.19, 8.949, 7.694], [0.272, 5.481, 0.053], [1.226, 10.462, 6.848], [5.306, 3.13, 9.696], [10.166, 1.419, 6.526], [8.506, 5.606, 3.094], [9.344, 7.116, 6.957], [2.058, 4.396, 1.84], [7.338, 6.809, 5.299], [9.191, 10.68, 10.807], [4.7, 4.371, 1.624], [7.346, 9.452, 4.541], [4.155, 10.745, 3.929], [0.201, 5.634, 5.604], [6.684, 7.175, 8.896], [9.19, 10.158, 2.753], [1.104, 6.488, 3.2], [9.886, 10.263, 8.278], [0.357, 9.047, 10.416], [1.083, 5.299, 7.848], [3.396, 0.841, 7.666], [9.917, 9.761, 5.584], [0.836, 0.408, 0.96], [8.08, 3.031, 9.644], [3.051, 1.883, 5.339], [2.723, 8.534, 5.132], [6.522, 1.056, 8.811], [9.373, 3.875, 7.121], [10.819, 4.333, 3.317], [9.731, 7.773, 4.18], [4.821, 2.602, 3.626], [7.2, 0.981, 3.148], [0.0, 1.391, 2.973], [2.53, 6.642, 0.546], [8.968, 2.195, 1.741], [5.146, 2.526, 7.048], [4.193, 8.354, 2.58], [7.634, 1.933, 6.63], [0.315, 3.137, 9.048], [9.136, 8.131, 9.533], [6.53, 9.715, 1.983], [7.252, 5.867, 0.325], [2.783, 9.491, 0.696], [6.626, 1.697, 0.601]], "Si": [[6.707, 2.243, 9.9], [1.681, 3.981, 8.739], [7.069, 6.151, 3.847], [8.036, 6.473, 1.636], [5.741, 8.298, 1.9], [7.539, 10.228, 3.136], [3.52, 2.209, 6.834], [9.044, 2.553, 6.19], [1.356, 0.587, 2.596], [3.733, 1.464, 3.922], [7.326, 2.107, 1.992], [9.786, 9.621, 9.763], [6.286, 1.326, 7.226], [1.79, 5.229, 0.455], [1.575, 4.942, 3.263], [10.465, 10.694, 6.82], [5.393, 4.0, 3.028], [3.49, 7.995, 6.389], [6.035, 6.613, 10.226], [1.546, 10.084, 10.774], [2.456, 10.399, 7.88]]}}, "structure_relaxed_by_dft": {"cubic_cell_side_angstrom": 10.815, "positions_angstrom": {"Al": [[9.468, 3.746, 8.953], [10.505, 9.336, 3.881], [3.518, 7.928, 0.865], [10.182, 5.588, 7.184], [9.79, 0.566, 1.459], [10.365, 6.106, 3.956], [6.295, 9.345, 5.998], [4.816, 4.215, 8.183], [1.988, 5.174, 6.181], [5.566, 6.12, 5.857], [9.899, 2.877, 3.209], [8.695, 8.183, 5.615], [8.113, 7.634, 8.134], [3.082, 9.337, 3.671], [4.283, 4.197, 10.794], [9.879, 6.59, 10.339]], "N": [[2.562, 4.197, 10.148], [2.924, 3.651, 7.501], [1.333, 9.892, 3.289], [5.268, 7.762, 0.366], [6.863, 7.244, 2.58], [5.683, 5.241, 4.17]], "O": [[9.356, 7.143, 1.108], [1.939, 10.728, 9.367], [5.138, 7.966, 6.06], [4.92, 5.484, 9.718], [2.433, 4.541, 4.568], [8.977, 2.907, 4.634], [5.716, 0.063, 6.423], [6.907, 3.545, 2.535], [9.404, 5.548, 8.956], [7.65, 8.872, 6.967], [5.815, 5.107, 7.162], [3.299, 6.372, 6.518], [2.608, 1.562, 2.71], [3.194, 8.936, 7.703], [0.258, 5.47, 0.068], [1.226, 10.447, 6.846], [5.289, 3.124, 9.683], [10.164, 1.428, 6.502], [8.513, 5.601, 3.086], [9.34, 7.12, 6.951], [2.069, 4.397, 1.842], [7.346, 6.8, 5.294], [9.163, 10.669, 10.8], [4.705, 4.383, 1.625], [7.337, 9.43, 4.532], [4.161, 10.722, 3.906], [0.191, 5.619, 5.597], [6.676, 7.165, 8.88], [9.179, 10.143, 2.749], [1.113, 6.487, 3.205], [9.858, 10.262, 8.264], [0.356, 9.042, 10.391], [1.07, 5.282, 7.838], [3.404, 0.839, 7.653], [9.9, 9.752, 5.577], [0.828, 0.405, 0.964], [8.06, 3.018, 9.634], [3.048, 1.871, 5.322], [2.737, 8.525, 5.136], [6.498, 1.044, 8.794], [9.349, 3.877, 7.113], [10.814, 4.329, 3.306], [9.722, 7.762, 4.176], [4.825, 2.594, 3.616], [7.198, 0.985, 3.149], [10.807, 1.391, 2.976], [2.533, 6.631, 0.523], [8.959, 2.205, 1.731], [5.141, 2.531, 7.027], [4.189, 8.331, 2.581], [7.629, 1.922, 6.622], [0.303, 3.125, 9.03], [9.119, 8.123, 9.521], [6.523, 9.701, 1.977], [7.246, 5.857, 0.321], [2.785, 9.479, 0.694], [6.608, 1.69, 0.605]], "Si": [[6.684, 2.23, 9.887], [1.674, 3.967, 8.731], [7.07, 6.141, 3.839], [8.033, 6.469, 1.63], [5.734, 8.284, 1.894], [7.532, 10.216, 3.13], [3.515, 2.206, 6.818], [9.03, 2.558, 6.176], [1.349, 0.587, 2.601], [3.735, 1.456, 3.906], [7.318, 2.112, 1.99], [9.762, 9.616, 9.75], [6.272, 1.322, 7.205], [1.782, 5.22, 0.454], [1.583, 4.937, 3.266], [10.452, 10.688, 6.812], [5.389, 4.002, 3.032], [3.489, 7.973, 6.399], [6.023, 6.6, 10.208], [1.546, 10.076, 10.762], [2.459, 10.39, 7.878]]}}, "run_times": ["melt and quench on the learned potential PET-MAD-S 1.6 (with VASP's single points, to correct its pressure), 6 runs (100 atoms): 3,446 to 6,799 s each on 4 vCPUs (AMD EPYC, Intel Xeon).", "r²SCAN+rVV10 relaxation in VASP, 6 runs (100 atoms): 187 to 398 s each on 16 vCPUs (AMD EPYC, Intel Xeon).", "r²SCAN response to a field in VASP, 4 runs (100 atoms): 569 to 1,020 s each on 16 vCPUs (AMD EPYC, Intel Xeon).", "r²SCAN+rVV10 force constants in VASP, 4 runs (100 atoms): 376 to 492 s each on 16 vCPUs (Intel Xeon).", "r²SCAN+rVV10 elastic constants in VASP, 6 runs (100 atoms): 799 to 1,158 s each on 16 vCPUs (AMD EPYC, Intel Xeon).", "HSE06 levels in VASP, 4 runs (100 atoms): 97 to 143 s each on 16 vCPUs (AMD EPYC).", "r²SCAN optical spectrum in VASP, 4 runs (100 atoms): 344 to 546 s each on 16 vCPUs (AMD EPYC)."]}